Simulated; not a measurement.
{"formula": "CaAg2NpS4", "space_group": "I-4m2", "property": "magnetic ground state among collinear orders", "method": {"name": "r²SCAN", "program": "dft", "known_error": "On compounds of Ce, Yb and the actinides in our tests, it told rightly whether a magnet has a net moment or is an antiferromagnet in 29 of 41, and gave moments to 30 of 43 that have no magnetic order."}, "notes": ["The moments are spins alone, and a site's is that within a sphere whose radius is about 0.4 of its atom's shortest bond.", "A label such as S1 counts that element's sites, in the structure's order.", "The values with spin–orbit coupling rest on a further run, with no atom moved and the spins started along c. All the others leave it out. A small change in an actinide's spin doesn't show that the coupling matters little.", "A partly filled 5f shell has several states in r²SCAN, and a calculation can end in one that is up to 0.1 eV per atom above the lowest, with another gap and another ranking of the magnetic orders.", "The moments on neptunium are the spins alone, without the orbital moment, which opposes the spin and is usually as large or larger. The real moments on neptunium, and their order, may be quite different, or they may vanish.", "r²SCAN puts the filled 5f levels of neptunium too high and the empty ones too low, so the real gap may be much wider than r²SCAN's.", "The ground state's two gaps alone don't show whether spin–orbit coupling has inverted the bands.", "With spin–orbit coupling a gap in r²SCAN is usually too narrow, unless the bands are inverted, so it needn't be nearer the real one than the gap without."], "caution": "Some of these results are doubtful; see the notes after them.", "structure": {"cell": {"a": 5.455, "c": 11.819}, "sites": [["Ag", "2a", 0, 0, 0], ["Ag", "2c", 0, 0.5, 0.25], ["Ca", "2b", 0, 0, 0.5], ["Np", "2d", 0, 0.5, 0.75], ["S", "4e", 0, 0, 0.2607], ["S", "4f", 0, 0.5, 0.5241]], "relaxed_in": "r²SCAN", "starting_structure": "a calculated one from the Alexandria database"}, "values": {"magnetic_order": "ferromagnetic", "net_moment_μB_per_formula_unit": 3.0, "magnetisation_T": 0.2, "site_moments_μB": {"Np": 2.97, "S1": -0.05, "S2": -0.05}, "with_spin_orbit": {"sizes_of_spin_moments_μB": {"Np": 2.82}, "net_spin_moment_μB_per_formula_unit": 2.88}, "without_it_on_the_same_k_points": {"sizes_of_spin_moments_μB": {"Np": 2.98}, "net_spin_moment_μB_per_formula_unit": 3.0}}, "ground_state": {"method": "r²SCAN", "program": "dft", "energy_above_hull_meV_per_atom": 23}, "notes_on_the_results": {"notes": ["By their coarse meshes of k-points, the list's energies can be several meV off.", "The pairs that S bridges at over 140° are Np–S–Np at 5.46 Å (175°).", "This is the lowest state found from six collinear starts. The list's distances and energies, per Np, are from rougher runs with fewer k-points, on the structure relaxed from parallel spins. With the full k-points, and relaxed only where that promised a gain, the best other state lies 3.2 meV per Np higher. The list leaves out further states, from +749 up."]}}